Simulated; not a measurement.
{"formula": "Rb2CeAu2Se4", "space_group": "C2/m", "property": "refractive index and optical absorption", "method": {"name": "r²SCAN+rVV10 by independent particles, moved to HSE06's gap, without excitons, local fields, phonons or spin–orbit coupling", "program": "dft", "known_error": "In our tests on 54 crystals with direct gaps over 1.2 eV, it missed the refractive index measured below the gap by 3% on average, while Abbe numbers were about a quarter too high, and absorption near the edge was often only half the measured."}, "notes": ["The onsets share the error of HSE06's gap. In our three tests on gaps that end in an empty f level, HSE06 without spin–orbit coupling lay 0 to 1.1 eV above the measured optical gap.", "The remaining notes are on the crystal's structure and ground state.", "r²SCAN leaves the 4f electron of trivalent Ce at the Fermi level, which can make an insulator a metal. A partly filled 4f shell has several states in r²SCAN, and a calculation can end in one that is up to 0.1 eV per atom above the lowest.", "The ground state's two gaps alone don't show whether spin–orbit coupling has inverted the bands."], "caution": "Some of these results are doubtful; see the notes after them.", "values": {"refractive_index_at_long_wavelengths": 2.79, "electronic_permittivity": 7.76, "refractive_index_at_589_nm": 3.12, "refractive_index_at_589_nm_by_polarisation": {"nearly perpendicular to the ab plane": 2.75, "along b": 3.19, "at 3° from a": 3.45}, "birefringence_at_long_wavelengths": 0.469, "birefringence_at_589_nm": 0.694, "abbe_number": null, "onset_of_direct_absorption_at_1_per_μm_eV": 1.09, "onset_above_band_gap_eV": 0.16, "onset_of_direct_absorption_at_10_per_μm_eV": 1.68, "direct_absorption_at_589_nm_per_μm": 15, "efficiency_of_an_ideal_solar_cell_0.5_μm_thick_by_direct_absorption_percent": 24.1}, "structure": {"cell": {"a": 15.258, "b": 4.228, "c": 8.133, "beta": 109.18}, "sites": [["Rb", "4i", 0.1342, 0, 0.5747], ["Ce", "2a", 0, 0, 0], ["Au", "4i", 0.3258, 0, 0.0104], ["Se", "4i", 0.1952, 0, 0.1955], ["Se", "4i", 0.4891, 0, 0.24]], "relaxed_in": "r²SCAN+rVV10", "starting_structure": "a calculated one from the Alexandria database"}, "ground_state": {"method": "r²SCAN+rVV10", "program": "dft", "energy_above_hull_meV_per_atom": 53, "magnetic_order": "none"}, "notes_on_the_results": {"notes": ["Every transition is moved up by 0.82 eV, which makes the least direct gap 1.08 eV, as in HSE06. The band gap in HSE06 is 0.93 eV, and without phonons nothing is absorbed between the two.", "The transition across r²SCAN+rVV10's least direct gap, at Γ, is forbidden or nearly so: its Kane energy 2|p|²/m is under 0.01 eV. The first transition at that point whose mean Kane energy is 1 eV or more lies 1.45 eV higher.", "Some polarisation reaches 1 per μm at 1.08 eV, and at 1.53 eV all of them do, a spread of 0.44 eV. The first polarisation lies along b and the last nearly perpendicular to the ab plane, 90° apart. In between, the strongest absorption falls back to 1.3 per μm, at 1.31 eV.", "Up to 8 eV, the mean ε₂, smoothed by 0.1 eV, has peaks of 1.1 at 1.2 eV, 5.1 at 2.3 eV, 6.7 at 4.4 eV and 6.4 at 5.2 eV.", "Light of 589 nm lies above the direct gap, so the index there is the real part of a complex one, which we haven't tested and which can change fast with the wavelength. The mean index doesn't rise from 656 nm to 486, where it is 2.98 and 2.78, so it has no Abbe number.", "Sunlight (AM1.5G) offers 51.8 mA/cm² above the band gap of 0.93 eV, of which a film 500 nm thick on a mirror, with no reflection at its front, absorbs 41.2 by direct transitions. With only the radiative loss of a perfect absorber with that gap, a film's efficiency would be 24.1%. That is as uncertain as the absorption near the edge.", "The shift exceeds the gap that it corrects, so the strength of the absorption near the edge is uncertain. If p, d or f levels of Au form a band edge, spin–orbit coupling mixes them, which can brighten a weak or forbidden transition, though not one that parity forbids, and can shrink the spread between polarisations. r²SCAN+rVV10 misplaces the f levels of Ce, so the transitions from or to them are unreliable.", "Spin–orbit coupling, which is left out, narrows the least direct gap by 0.11 eV, and may move the onsets by as much.", "The remaining notes are on the crystal's structure and ground state.", "In r²SCAN+rVV10, a gap as narrow as this crystal's is often half the real one, or less.", "Its Ce comes out tetravalent, with no moment, which is doubtful in a compound without N, O, F or Cl: in our tests Ce was trivalent in all 30 such compounds that had a gap and a measured structure, though most of their formulas ask for that. So the real crystal, if it exists, may have moments on Ce, and then a narrower gap or none, whatever the method's usual error."]}, "run_times": {"this_property": ["HSE06 single point with band energies (9 atoms, 80 k-points, bands at 4 k-points): 3.9 min on 16 vCPUs (Intel Xeon).", "HSE06 single point (9 atoms, 80 k-points): 4.3 min on 16 vCPUs (Intel Xeon).", "r²SCAN+rVV10 single point with independent-particle optics (9 atoms, 144 k-points, 123 bands, k·p interpolation between the k-points): 2.0 min on 4 vCPUs (Intel Xeon).", "r²SCAN+rVV10 single point with independent-particle optics (9 atoms, 144 k-points, 1 k-point for the optics, 25 empty bands): 1.9 min on 4 vCPUs (Intel Xeon).", "Together these used 2.5 vCPU-hours."]}}